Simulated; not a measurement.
{"what": "The least recoil energy that knocks CuCl off a surface, as in sputtering and in the ion step of plasma atomic layer etching", "surface": "bare Cu(110), then modified (added Cl: 6 in the cell, or 8.4 per nm²)", "kick": "It's given to the group CuCl, led by its Cu, with ligands that it shared with its neighbours, along the outward normal. All its atoms get the same velocity, whereas a real collision usually hits one. Of a recoil of the Cu alone, only 64% would be the motion of the group as a whole, so its threshold could be quite different.", "series": "Other records change the material, its ending, the modifier, its coverage, the kicked atoms or the angle.", "method": "Born–Oppenheimer molecular dynamics in plane-wave PAW DFT, with r²SCAN in VASP, a cutoff of 400 eV and no dipole correction. It has a shifted 2×2 mesh, Gaussian smearing of 0.2 eV, whose free energy it follows, and the PAW files Cl and Cu.", "search": "The kicked atoms are given one common velocity, and the rest start still, at 0 K. Velocity Verlet moves them on VASP's forces, with no thermostat and a time step that keeps each move under about 0.1 Å. As bonds stretch, the electrons are solved again from spin-polarised starts, and a lower state is taken. A trial near the threshold then goes back to about where that state became the lower. The energy that it still gains is added to the outward motion of the kicked atoms and their ligands. A trial ends once the leading atom has turned back, or has come clear, with whatever it carries, by 2.5 Å more than the covalent radii's sum and at least 4 Å, or by 0.8 Å less once it's over the whole slab and pulled by under 0.2 eV/Å. One that does neither in 1.6 ps or 700 steps, or that nears the slab's next image, counts as not leaving. One that is clear counts as leaving if it has energy to spare. That is its kinetic energy along the normal, less the binding that remains and the numerical drift of the total energy, of which a hot molecule, or one with atoms that weren't kicked, is charged only its rise's share. The binding comes from the slab and the fragment calculated apart, each neutral and as it stands. Kicks are tried until one that takes it off and one that doesn't lie within 6%. That assumes that a stronger kick never does less, which can fail where the atom runs into others or can take them with it. Where that seemed likely, a weaker kick was tried too.", "limits": "This is one site and one direction, and counts only the first flight. What leaves is taken to be neutral, and the electrons stay in their lowest state that was found. Their total spin is free to change, which a real flight may be too quick for, and would then cost more. There are no vibrations, which would spread the threshold, and no spin–orbit coupling, which would lower it for a heavy open-shell atom. It isn't the ion energy at which sputtering begins, since an ion passes on only part of its energy, and that has to be turned outwards.", "check_against_measurements": "Three thresholds in r²SCAN were checked against electron-beam damage. A threshold's largest part is the energy to free an atom, which was checked by 24 elements' cohesive energies, without zero-point or spin–orbit terms. In r²SCAN those are a mean of 0.36 eV (6%) off, and the differences between elements 0.51 eV (25%), of which 94% have the right sign. The three thresholds meet the marks that were set beforehand, but those differences miss theirs, of 20%, so a comparison between elemental solids is rough. Cu's own cohesive energy is 3.86 eV, 10.7% over the measured one (Kittel, 2005). Its bonds to other elements weren't checked.", "slab": "Cu₆₄Cl₆, over 72 Å². The slab was cut from the bulk crystal, with 8 atomic layers. The lowest 3 are held at the bulk's places. The modified layer is the lowest, in r²SCAN+rVV10 in our DFT code, of those that learned potentials proposed after 7,550 trial structures. A plasma leaves a layer that is less ordered, and often thicker. Its lattice is r²SCAN+rVV10's, from our DFT code. Its free atoms were relaxed in r²SCAN in VASP, to a largest force of 0.03 eV/Å.", "threshold_in_r²SCAN": {"eV": 5.45, "between_eV": [5.428, 5.587], "found": "where the spare energy vanishes, by interpolation", "the_Cu_leaves_just_above_it_as": "CuCl", "ratio_to_the_frozen_removal_energy": 1.36}, "the_kicked_atoms": {"about": "In r²SCAN, before the kick. Bonds are judged by distance, up to 1.25 times the covalent radii's sum, but none is counted between a compound's cations, and only one for an H on a non-metal. Bader's charges scatter by about 0.1 e between like atoms.", "kicked_mass_Da": 99.0, "depth_of_the_Cu_under_the_highest_atom_Å": 1.82, "bonds_to_the_rest_Å": {"Cu–Cu": [2.52, 2.52, 2.52, 2.53, 2.53, 2.54, 2.54], "Cu–Cl": [2.33], "Cl–Cu": [2.32, 2.81]}, "bonds_within_the_group_Å": {"Cu–Cl": [2.32]}, "in_the_way": "Going straight, a kicked Cu would pass 1.87 Å from Cl 67. They're 2.32 Å apart at rest, and their covalent radii sum to 2.34. So it probably has to squeeze past, and the threshold may not be a measure of its bonds alone.", "Bader_charges_e": {"the_kicked_Cu": 0.3, "the_whole_group": -0.21, "mean_of_the_atoms_that_hold_it": {"Cl": -0.51, "Cu": 0.14}}}, "frozen_removal_energy": {"about": "The energy to take the kicked atoms far away with every atom frozen, theirs and the slab's, as single points on the r²SCAN structure. The slab and the free atoms are each neutral, and each the lowest that a few starting spins led to. The other methods start from r²SCAN's electronic states, and only rVV10 has long-range dispersion. Nothing relaxes, so it's more than a desorption energy.", "eV": {"r²SCAN": 4.0, "r²SCAN+rVV10": 4.48, "PBEsol": 4.24, "RPBE": 2.29}, "the_methods": "agree that it costs energy", "spread_eV": 2.19, "spread_%_of_r²SCAN's": 54.8, "moments_in_r²SCAN_μB": {"free CuCl": 0, "the slab that is left": 0.02}}, "trials_in_r²SCAN": [{"kick_eV": 4.998, "outcome": "the Cu turned back", "after_fs": 444, "steps_calculated": 112, "highest_rise_of_the_group's_centre_Å": 4.8, "drift_of_the_total_energy_%_of_the_kick": -2.7}, {"kick_eV": 5.428, "outcome": "CuCl comes clear, but would fall back", "after_fs": 403, "steps_calculated": 102, "highest_rise_of_the_group's_centre_Å": 5.52, "kinetic_energy_along_the_normal_eV": 0.01, "binding_that_remains_eV": 0.19, "spare_eV": -0.1, "drift_of_the_total_energy_%_of_the_kick": -2.1}, {"kick_eV": 5.587, "outcome": "CuCl leaves", "after_fs": 262, "steps_calculated": 71, "highest_rise_of_the_group's_centre_Å": 5.24, "kinetic_energy_along_the_normal_eV": 0.67, "binding_that_remains_eV": 0.18, "spare_eV": 0.63, "drift_of_the_total_energy_%_of_the_kick": -2.4}, {"kick_eV": 5.894, "outcome": "CuCl leaves", "after_fs": 222, "steps_calculated": 64, "highest_rise_of_the_group's_centre_Å": 5.13, "kinetic_energy_along_the_normal_eV": 1.42, "binding_that_remains_eV": 0.18, "spare_eV": 1.26, "drift_of_the_total_energy_%_of_the_kick": -0.4}], "the_slowest_flight_that_left": {"about": "In r²SCAN, after the kick of 5.587 eV. The rise, the kinetic energy and the pull are along the normal, for the centre of mass of the kicked atoms with any ligands that hung on them, less any that have broken away. Their moment is that within the PAW spheres, which hold only part of it.", "columns": ["fs", "rise_Å", "kinetic_energy_eV", "the_cell's_potential_energy_eV", "pull_back_eV_per_Å", "moment_μB"], "rows": [[16.34, 0.53, 4.89, 0.66, 2.12, 0.0], [33.98, 1.04, 3.97, 1.21, 1.32, 0.0], [51.83, 1.52, 3.5, 1.61, 0.8, 0.0], [71.16, 2.01, 3.11, 2.23, 0.76, 0.0], [91.88, 2.51, 2.71, 2.53, 0.88, 0.0], [114.77, 3.01, 2.27, 2.91, 0.93, 0.0], [141.97, 3.55, 1.78, 3.05, 0.92, 0.0], [167.93, 4.0, 1.38, 3.37, 0.85, 0.0], [203.66, 4.53, 0.93, 3.85, 0.75, 0.0], [243.84, 5.04, 0.71, 3.92, 0.27, 0.0]], "hardest_pull_eV_per_Å": 2.12, "at_a_rise_of_Å": 0.61, "as_CuCl_comes_clear": {"angle_from_the_normal_deg": 29, "kinetic_energy_of_its_sideways_motion_eV": 0.21, "kinetic_energy_of_its_rotation_and_vibration_eV": 0.2, "kinetic_energy_of_the_slab_eV": 0.57, "largest_move_of_an_atom_of_the_slab_Å": 0.94}}, "tests_of_the_method": {"The frozen removal energy in r²SCAN on a Γ-centred 3×5 mesh": {"eV": 4.04, "difference_eV": 0.05, "difference_%": 1.2}}, "structure": {"about": "In Å, with atoms counted from 0.", "cell": [[10.07, 0.0, 0.0], [0.0, 7.121, 0.0], [0.0, 0.0, 24.6]], "symbols": ["Cu", "Cu", "Cu", "Cu", "Cu", "Cu", "Cu", "Cu", "Cu", "Cu", "Cu", "Cu", "Cu", "Cu", "Cu", "Cu", "Cu", "Cu", "Cu", "Cu", "Cu", "Cu", "Cu", "Cu", "Cu", "Cu", "Cu", "Cu", "Cu", "Cu", "Cu", "Cu", "Cu", "Cu", "Cu", "Cu", "Cu", "Cu", "Cu", "Cu", "Cu", "Cu", "Cu", "Cu", "Cu", "Cu", "Cu", "Cu", "Cu", "Cu", "Cu", "Cu", "Cu", "Cu", "Cu", "Cu", "Cu", "Cu", "Cu", "Cu", "Cu", "Cu", "Cu", "Cu", "Cl", "Cl", "Cl", "Cl", "Cl", "Cl"], "positions": [[1.259, 1.78, 2.0], [1.259, 5.34, 2.0], [3.776, 1.78, 2.0], [3.776, 5.34, 2.0], [6.294, 1.78, 2.0], [6.294, 5.34, 2.0], [8.811, 1.78, 2.0], [8.811, 5.34, 2.0], [2.518, 3.56, 3.259], [2.518, 0.0, 3.259], [5.035, 3.56, 3.259], [5.035, 0.0, 3.259], [7.552, 3.56, 3.259], [7.552, 0.0, 3.259], [0.0, 3.56, 3.259], [0.0, 0.0, 3.259], [3.776, 5.34, 4.518], [3.776, 1.78, 4.518], [6.294, 5.34, 4.518], [6.294, 1.78, 4.518], [8.811, 5.34, 4.518], [8.811, 1.78, 4.518], [1.259, 5.34, 4.518], [1.259, 1.78, 4.518], [5.033, 0.0, 5.793], [5.033, 3.56, 5.793], [7.555, 0.0, 5.793], [7.555, 3.56, 5.793], [-0.001, 0.0, 5.796], [-0.001, 3.56, 5.796], [2.518, 0.0, 5.795], [2.518, 3.56, 5.796], [6.293, 1.78, 7.037], [6.294, 5.34, 7.037], [8.806, 1.78, 7.057], [8.806, 5.34, 7.055], [1.258, 1.78, 7.055], [1.258, 5.34, 7.055], [3.78, 1.78, 7.053], [3.78, 5.34, 7.055], [7.532, 3.56, 8.348], [7.532, 0.001, 8.347], [-0.019, 3.56, 8.354], [-0.019, 0.001, 8.354], [2.534, 3.561, 8.353], [2.534, -0.001, 8.352], [5.052, 3.561, 8.346], [5.052, -0.001, 8.347], [8.822, 5.341, 9.586], [8.822, 1.78, 9.59], [1.256, 5.341, 9.579], [1.26, 1.78, 9.579], [3.765, 5.34, 9.589], [3.763, 1.78, 9.585], [6.293, 5.34, 9.583], [6.292, 1.78, 9.583], [0.007, -0.001, 10.875], [0.007, 3.562, 10.874], [2.509, 0.002, 10.872], [2.509, 3.559, 10.872], [5.033, 0.004, 10.871], [5.034, 3.556, 10.87], [7.552, -0.003, 10.87], [7.552, 3.564, 10.87], [-2.026, -1.78, 12.278], [-1.939, 1.78, 12.246], [1.26, 3.56, 12.694], [4.467, 5.339, 12.248], [4.557, 1.779, 12.281], [1.261, -0.002, 12.695]], "held_atoms": [0, 1, 2, 3, 4, 5, 6, 7, 8, 9, 10, 11, 12, 13, 14, 15, 16, 17, 18, 19, 20, 21, 22, 23], "kicked_atoms": [60, 68], "direction_of_the_kick": [0, 0, 1], "moves_of_over_0.2_Å_by_the_end_of_the_trial_at_5.587_eV": {"Cu 53": [0.04, 0.12, 0.18], "Cu 58": [0.26, -0.1, 0.21], "Cu 60": [-0.62, -0.39, 5.41], "Cu 61": [-0.06, 0.58, 0.4], "Cl 64": [0.33, -0.06, -0.04], "Cl 65": [-0.67, -0.05, 0.15], "Cl 67": [0.18, 0.93, 0.03], "Cl 68": [0.86, -0.62, 4.94]}}, "run_times": ["r²SCAN relaxation in VASP (70 atoms): 1,196 s on 32 vCPUs (AMD EPYC).", "single point in VASP (r²SCAN), 7 runs (68 to 70 atoms): 216 to 1,316 s each on 32 vCPUs (AMD EPYC, Intel Xeon).", "single points of a free atom or molecule in VASP, in several spin states (r²SCAN), 4 runs (2 atoms): 77 to 107 s each on 16 vCPUs (AMD EPYC, Intel Xeon).", "a leg of a r²SCAN trajectory in VASP, 16 runs (70 atoms): 587 to 5,342 s each on 32 vCPUs (AMD EPYC, Intel Xeon).", "single points in VASP (r²SCAN, r²SCAN+rVV10, PBEsol, RPBE), 2 runs (68 to 70 atoms): 408 to 536 s each on 32 vCPUs (AMD EPYC, Intel Xeon).", "single points of a free atom or molecule in VASP, in several spin states (r²SCAN, r²SCAN+rVV10, PBEsol, RPBE) (2 atoms): 170 s on 16 vCPUs (Intel Xeon).", "r²SCAN single point in VASP, with Bader's charges by critic2 (70 atoms): 296 s on 32 vCPUs (AMD EPYC)."]}